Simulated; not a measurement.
{"formula": "Ti3Ta2MoB4", "space_group": "Amm2", "property": "optical response and colour of a metal", "method": {"name": "r²SCAN", "program": "dft", "known_error": "In our tests on 21 metals, its reflectance near 633 nm missed the measured one by 4 percentage points in the median, but by 19 to 28 in copper, TiN and AuAl₂, and in an earlier test by 38 in VN."}, "notes": ["The spectrum is that of independent particles, without local fields or spin–orbit coupling. The free electrons' damping isn't calculated, but taken as 0.1 eV. The transitions between bands are smeared by 0.1 eV, and their lifetimes, which would smooth peaks and dips, are left out.", "A reflectance is a flat surface's at normal incidence, and the colour is that of its mirror reflection in daylight. They and ε are means over polarisations. The film is free-standing and has that mean ε, and the sunlight is AM1.5G. The sphere is far smaller than the wavelength, and a value for a range is a mean over photon energy.", "The lowest plasmon is taken as the first energy at which ε₁ rises through zero with an ε₂ under 2, or under 5 if that zero is sharp. The strongest peak of energy loss can lie far higher. Over 8 eV ε₁ often grazes zero, so the plasmon can be many eV wide, and another zero could have counted. Its energy hasn't been tested against measurement."], "values": {"unscreened_plasma_energy_of_free_electrons_eV": 4.05, "least_unscreened_plasma_energy_over_polarisations_eV": 3.53, "polarisation_of_plasmon_and_onset": "along a", "lowest_plasmon_eV": 22.18, "interband_onset_eV": null, "reflectance_percent": {"450 nm": 49, "550 nm": 53, "633 nm": 54, "650 nm": 53}, "permittivity_at_633_nm": {"ε1": 6.7, "ε2": 25}, "interband_ε2": {"0.5 eV": 60, "0.75 eV": 36, "1 eV": 24, "1.25 eV": 21, "1.5 eV": 21, "2 eV": 25, "3 eV": 16, "5 eV": 12}, "colour_CIELAB": {"L*": 78, "a*": -1, "b*": 4, "C*": 4}, "sunlight_absorbed_by_an_opaque_piece_percent": 45, "daylight_through_a_10_nm_film_percent": 20, "width_of_hyperbolic_range_eV": 0.0, "absorption_of_a_small_sphere_in_water_um2_per_um3": {"400 to 700 nm": 12, "700 to 1350 nm": 5.4}, "mean_interband_ε2_from_800_to_2500_nm": 29}, "structure": {"cell": {"a": 3.206, "b": 8.542, "c": 8.613}, "sites": [["Ti", "2a", 0, 0, 0], ["Ti", "4e", 0.5, 0.2478, 0.4251], ["Ta", "4d", 0, 0.1791, 0.6756], ["Mo", "2a", 0, 0, 0.3557], ["B", "2b", 0.5, 0, 0.5675], ["B", "2b", 0.5, 0, 0.7836], ["B", "4e", 0.5, 0.1052, 0.1784]], "relaxed_in": "r²SCAN", "starting_structure": "a calculated one, made by putting other elements into a structure from the Materials Project or the Crystallography Open Database and relaxing it with the learned potential PET-OMat"}, "ground_state": {"method": "r²SCAN", "program": "dft", "energy_above_hull_meV_per_atom": 53, "magnetic_order": "none"}, "notes_on_the_results": {"notes": ["The free electrons' plasma energy is 4.05 eV (4.9 along a, 3.6 along b and 3.5 along c). The plasmon is given for light polarised along a, where the crystal conducts best. That polarisation's ε₁ first rises through zero at 1.29 eV, but with an ε₂ of 17 that is too damped to count as a plasmon. The lowest zero that is sharp, or has little loss, is the plasmon at 22.18 eV.", "For light polarised along a, the ε₂ of the transitions between bands is already over 1 at 0.3 eV, the lowest energy that is looked at, so no onset is given. A clear window, in which it stays under 1 just above the plasmon, is looked for only where the plasmon lies under 5 eV.", "At 633 nm, depending on the polarisation, it reflects 50% along a, 53% along b and 58% along c, a contrast of 8 points.", "The absorption of a small sphere of it in water has no strong, clear peak between 0.5 and 5 eV, but rises to 43 μm² per μm³ by 5 eV. The sphere's plasmon needs ε₁ near −3.5 and a small ε₂.", "From 3.80 eV to 4.38 eV, ε₁ is negative for one polarisation and positive for another, and that is the widest of several such stretches. But to count as hyperbolic it has to be larger in size than ε₂ in both, and no such range is 0.05 eV wide. Within that stretch it comes nearest at 4.20 eV, where ε is 2.1 + 15i along a, −0.68 + 12i along b and 1.7 + 13i along c."]}, "run_times": {"this_property": ["r²SCAN single point with independent-particle optics (10 atoms, 512 k-points, 115 bands, k·p interpolation between the k-points): 2.1 min on 4 vCPUs (AMD EPYC)."]}}